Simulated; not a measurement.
{"formula": "Mg3ZrTi2N6", "space_group": "C2/m", "property": "Bader charges", "method": {"name": "r²SCAN, with Bader's analysis of the density", "program": "our DFT code", "known_error": "In our tests on over 100 crystals, our DFT code's and VASP's mean charges of an element differed by 0.01 e in the median, and by about 0.3 e at most, in perchlorates, where our DFT code's match a calculation with all the electrons."}, "notes": ["A Bader charge is not an oxidation state: in a salt it's usually smaller, and in an alloy it also counts how the atoms share the space.", "Our own script averages the atoms' charges, and gives any maximum of the density on a bond between two like atoms of a non-metal or metalloid to those atoms."], "values": {"mean_charges_e": {"Mg": 1.72, "Zr": 2.32, "Ti": 2.07, "N": -1.94}, "mean_basin_volumes_Å3": {"Mg": 4.7, "Zr": 10.0, "Ti": 7.4, "N": 14.2}}, "structure": {"cell": {"a": 5.337, "b": 9.25, "c": 5.338, "beta": 109.42}, "sites": [["Mg", "2a", 0, 0, 0], ["Mg", "4g", 0, 0.3308, 0], ["Zr", "2d", 0, 0.5, 0.5], ["Ti", "4h", 0, 0.1667, 0.5], ["N", "4i", 0.2332, 0, 0.7341], ["N", "8j", 0.2505, 0.1723, 0.2684]], "relaxed_in": "r²SCAN", "starting_structure": "a calculated one from the Alexandria database"}, "ground_state": {"method": "r²SCAN", "program": "our DFT code", "energy_above_hull_meV_per_atom": 27, "magnetic_order": "none"}, "notes_on_the_results": {"notes": ["The remaining notes are on the crystal's structure and ground state.", "At its size, the gap in r²SCAN is typically 20 to 40% too narrow, by our tests, and can be under half the real one."]}, "run_times": {"this_property": ["Our DFT code, r²SCAN single point with Bader charges (12 atoms, 288 k-points): 24 s on 4 vCPUs (AMD EPYC)."]}}